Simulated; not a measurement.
{"formula": "Zr2NiRu", "space_group": "P4/mmm", "property": "orbital make-up of the electronic states", "method": {"name": "r²SCAN, with Löwdin's projections of the states", "program": "our DFT code", "known_error": "In our tests on 61 crystals, our DFT code and VASP agreed within 0.05 eV on a centre and 1 point on a share nine times in ten, but another choice of orbitals often changes a share by 10 to 60% of itself, and typically moves a centre by 0.1 eV, or by 0.3 for an early metal's d and 0.7 for a metal's p."}, "notes": ["Our DFT code projects the states on free atoms' orbitals, made orthogonal by Löwdin's method, and our own script averages over energy, so counts and shares are approximate.", "A shell's centre is the mean energy of the middle 80% of its filled states, over all its element's atoms, and its marks are the means around their 10% and 90% points. Its count includes its share of the bonds, so a formally empty shell has one too.", "Energies are from the Fermi level, and states are counted down to −12 eV, or −17 for Zr 4d. A shell may have gaps between its marks, so its centre is a mean and needn't be a level. Weight in a distant band can pull a mark far out, and the centre too.", "Densities of states are of both spins, and are converged to about 5%, except beside narrow peaks and in dips. Those at the Fermi level are averaged over about 0.1 eV, so beside a steep edge they take in its tail.", "The rest of the states lies in shells that aren't named, such as most elements' outer s, or in no orbital, as between the atoms. Most metals' empty p shells aren't projected on, so their neighbours' counts and shares take in part of that weight."], "caution": "The crystal's structure or ground state is in some doubt; see the notes after the results.", "values": {"filled_shells": {"Zr 4d": {"electrons_per_atom": 3.0, "centre_eV": -2.66, "lower_mark_eV": -4.4, "upper_mark_eV": -0.5}, "Ni 3d": {"electrons_per_atom": 8.8, "centre_eV": -2.45, "lower_mark_eV": -3.5, "upper_mark_eV": -1.3}, "Ru 4d": {"electrons_per_atom": 7.4, "centre_eV": -2.81, "lower_mark_eV": -4.2, "upper_mark_eV": -1.5}}, "states_at_the_fermi_level_per_eV_per_atom": 0.51, "mean_states_per_eV_per_atom_in_ranges_from_the_fermi_level": {"−1.5 to 0 eV": 0.58, "−0.3 to 0 eV": 0.63, "0 to 0.3 eV": 0.61, "0 to 1.5 eV": 0.98}, "shares_at_the_fermi_level_percent": {"Zr 4d": 50, "Ni 3d": 24, "Ru 4d": 12, "the rest": 14}, "states_at_the_fermi_level_per_eV_per_atom_of_its_element": {"Zr 4d": 0.5, "Ni 3d": 0.49, "Ru 4d": 0.24}}, "structure": {"cell": {"a": 3.243, "c": 6.422}, "sites": [["Zr", "2g", 0, 0, 0.2458], ["Ni", "1c", 0.5, 0.5, 0], ["Ru", "1d", 0.5, 0.5, 0.5]], "relaxed_in": "r²SCAN", "starting_structure": "a calculated one from the Alexandria database"}, "ground_state": {"method": "r²SCAN", "program": "our DFT code", "energy_above_hull_meV_per_atom": 84, "magnetic_order": "antiferromagnetic"}, "notes_on_the_results": {"notes": ["Within 1.5 eV of the Fermi level the density of states, per eV and atom and averaged over about 0.1 eV, is highest (1.23) at +1.40 eV. Within 1.5 eV of the Fermi level it is lowest (0.34) at −0.95 eV.", "The remaining notes are on the crystal's structure and ground state.", "Only some starts reach its moments, and DFT often gives such a metal moments that the real one lacks, so this one's may not be real."]}, "run_times": {"this_property": ["Our DFT code, r²SCAN single point with density of states, 2 runs (8 atoms, 8×8×8 k-mesh, 15×15×15 k-mesh for the density of states, spin-polarised): 24 to 32 s each on 16 vCPUs (AMD EPYC)."]}}